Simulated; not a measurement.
{"formula": "GeB4O7", "space_group": "Pmn2_1", "property": "Seebeck coefficient against doping and temperature", "of": {"carriers": "holes"}, "method": {"name": "Boltzmann equation at a constant relaxation time, on r²SCAN's bands with spin–orbit coupling", "program": "The DFT code and BoltzTraP2 26.3.1", "known_error": "In our only tests with gaps over 1 eV in r²SCAN, on three oxides and TiCoSb, whose gaps reach 2.2 eV, it fell short of all 14 measured coefficients, typically by a third. Our checks add no k-points between the lines that a note describes, so a value can occasionally be off by several times what they show, above all where many bands cross near an edge, as in a supercell."}, "notes": ["Each mass is that of one parabolic band with as many holes and the same conductivity or Seebeck coefficient.", "The values without an axis are for grains of all orientations side by side.", "While one sign of carrier conducts, the coefficient depends on how the relaxation time changes with energy, and not on its length. The second set of values has scattering in proportion to the density of states, which in doped crystals missed measurements by more, nearly always falling short, and sometimes had the wrong sign.", "Doping only moves the Fermi level in the static crystal's bands, which is crude at 10²¹ per cm³. Phonon drag and polarons are left out, and whether the crystal can be so doped or so heated isn't calculated.", "The remaining notes are on the crystal's structure and ground state.", "The gap in r²SCAN is typically 20 to 30% too narrow, by our tests."], "structure": {"cell": {"a": 10.705, "b": 4.404, "c": 4.212}, "sites": [["Ge", "2a", 0, 0.1745, 0], ["B", "4b", 0.1227, 0.6724, 0.3801], ["B", "4b", 0.2496, 0.8264, 0.8468], ["O", "2a", 0, 0.7861, 0.2727], ["O", "4b", 0.135, 0.3509, 0.2941], ["O", "4b", 0.1413, 0.7128, 0.7086], ["O", "4b", 0.2215, 0.8655, 0.2027]], "relaxed_in": "r²SCAN", "starting_structure": "a calculated one from the Alexandria database"}, "values": {"net_doping_per_cm3": [1e+18, 1e+19, 1e+20, 1e+21], "seebeck_coefficient_microvolt_per_K": {"300 K": [584, 387, 201, 86], "600 K": [708, 510, 317, 159], "900 K": [778, 580, 384, 202]}, "seebeck_coefficient_with_scattering_by_density_of_states_microvolt_per_K": {"300 K": [520, 323, 138, 26], "600 K": [620, 422, 230, 85], "900 K": [695, 497, 303, 142]}, "seebeck_coefficient_by_axis_microvolt_per_K": {"a": {"300 K": [575, 378, 187, 27], "600 K": [651, 453, 257, 76], "900 K": [698, 500, 303, 115]}, "b": {"300 K": [591, 394, 211, 103], "600 K": [730, 532, 339, 176], "900 K": [797, 599, 402, 216]}, "c": {"300 K": [584, 387, 203, 97], "600 K": [719, 521, 329, 170], "900 K": [790, 591, 395, 212]}}, "conductivity_over_relaxation_time_1e18_per_ohm_m_s": {"300 K": [0.014, 0.14, 1.3, 10], "600 K": [0.012, 0.12, 1.1, 10], "900 K": [0.01, 0.1, 1.0, 9.8]}, "conductivity_over_relaxation_time_by_axis_1e18_per_ohm_m_s": {"a": {"300 K": [0.012, 0.12, 1.1, 5.9], "600 K": [0.0078, 0.078, 0.74, 4.6], "900 K": [0.0051, 0.051, 0.49, 3.5]}, "b": {"300 K": [0.014, 0.14, 1.3, 13], "600 K": [0.013, 0.13, 1.3, 13], "900 K": [0.013, 0.13, 1.3, 13]}, "c": {"300 K": [0.015, 0.15, 1.5, 13], "600 K": [0.014, 0.14, 1.3, 13], "900 K": [0.013, 0.13, 1.3, 13]}}, "fermi_level_below_the_valence_band_top_eV": {"300 K": [-0.11, -0.05, 0.02, 0.14], "600 K": [-0.29, -0.17, -0.04, 0.12], "900 K": [-0.49, -0.31, -0.13, 0.08]}, "conductivity_mass_in_electron_masses": {"300 K": [2.1, 2.1, 2.2, 2.7], "600 K": [2.4, 2.4, 2.5, 2.8], "900 K": [2.7, 2.7, 2.7, 2.9]}, "seebeck_mass_in_electron_masses": {"300 K": [2.0, 2.0, 2.1, 3.0], "600 K": [2.6, 2.6, 2.7, 3.3], "900 K": [3.0, 3.0, 3.0, 3.3]}, "highest_power_factor_over_relaxation_time_1e10_W_per_m_K2_s": {"300 K": 7.7, "600 K": 26, "900 K": 40}, "doping_at_that_power_factor_per_cm3": {"300 K": 1e+21, "600 K": 1e+21, "900 K": 1e+21}, "seebeck_coefficient_at_that_power_factor_microvolt_per_K": {"300 K": 86, "600 K": 159, "900 K": 202}, "with_a_coefficient_of_at_least_100_microvolt_per_K": {"highest_power_factor_over_relaxation_time_1e10_W_per_m_K2_s": {"300 K": 6.8}, "doping_at_that_power_factor_per_cm3": {"300 K": 6e+20}, "seebeck_coefficient_at_that_power_factor_microvolt_per_K": {"300 K": 100}}, "gap_of_these_bands_eV": 4.73}, "ground_state": {"method": "r²SCAN", "program": "dft", "energy_above_hull_meV_per_atom": 33, "magnetic_order": "none"}, "notes_on_the_results": {"notes": ["The bands have a gap of 4.73 eV, against a gap of 4.74 eV without spin–orbit coupling.", "Within 0.3 eV of their top, the valence bands have maxima at the zone-boundary point k = (0, 0.5, 0) (one valley), at the zone-boundary point k = (0.5, 0.5, 0) (one valley, in one spin–orbit branch, 0.14 eV lower) and at the zone-boundary point k = (0.5, 0, 0.5) (one valley, 0.29 eV lower). Here k is in the reciprocal axes of the conventional cell. Valleys with a barrier of under 15 meV between them count as one. Where the coupling parts the spins, a valley that is named for a point may lie beside it. Where two bands cross, the interpolation can make the crossing look like a valley.", "The sums count the calculated bands' states within 1.2 eV of the band edges, with BoltzTraP2's limit on the Fermi function's argument (fd._FD_XMAX) set to 60. For the second set, our script finds the mean squared velocity at each energy in bins of 0.005 meV, on up to eight randomly shifted k-meshes.", "BoltzTraP2 interpolated the bands from 757 k-points that symmetry leaves distinct, and misses further points near the edges by about 1 meV. The crystal's lattice planes lie up to 10.7 Å apart, so each k-point near a band edge was put on a line of 16 across the zone, at right angles to those planes. As a check, the sums were repeated with lines of half as many, and with a Fourier series that is smoother from one line to the next, each time with other random shifts. That changes the given tables of Seebeck coefficients and conductivities by 3% or less, with a coefficient's size taken as at least 86 μV/K and at most 500.", "The highest power factor is sought among the dopings of 10¹⁷ to 10²¹ per cm³ that give the coefficient the carriers' own sign, and leave the Fermi level within 0.5 eV of the gap. At 300, 600 and 900 K it is still rising at one of those limits. At 300 K its coefficient is under 100 μV/K in size, so the carriers' own conduction of heat would leave a poor thermoelectric."]}, "run_times": {"this_property": ["r²SCAN+SOC single point with band energies, 3 runs (24 atoms, 60 k-points): from 21 s (bands at 8 k-points) to 75 s (bands at 163 k-points) on 16 vCPUs (AMD EPYC), summing to 2.1 min.", "r²SCAN+SOC single point with band energies, 3 runs (24 atoms, 60 k-points): from 2.5 min (bands at 194 k-points) to 4.2 min (bands at 195 k-points) on 16 vCPUs (Intel Xeon), summing to 9.5 min.", "BoltzTraP2, band interpolation and Boltzmann transport, 3 runs (24 atoms, 16 bands): from 33 s (420 irreducible k-points) to 45 s (757 irreducible k-points) on 4 vCPUs (AMD EPYC), summing to 2.0 min.", "BoltzTraP2, band interpolation and search for valleys (24 atoms, 16 bands, 179 irreducible k-points): 3 s on 4 vCPUs (AMD EPYC).", "Together these used 3.2 vCPU-hours."]}}